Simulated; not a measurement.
{"formula": "Dy2O2(SO4)", "space_group": "C2/c", "property": "infrared spectrum", "method": {"name": "r²SCAN, from the harmonic vibrations at Γ and the Born charges", "program": "our DFT code", "known_error": "In our tests of r²SCAN on 200 measured infrared and Raman lines of 41 crystals, half of the frequencies were within 1.6% and nine in ten within 7%, soft ones worst, but no intensity was compared with a measurement; none of those tests used our PAW files with 4f in the core."}, "notes": ["By symmetry, the optical modes are 13Ag + 14Bg, seen in Raman spectra alone; and 12Au + 12Bu, seen in infrared spectra alone.", "Only a few kinds of bond are examined in naming a mode's motion, so it may also stretch others.", "The lines are at their harmonic, transverse frequencies. Stability away from Γ wasn't calculated. Intensities are areas, averaged over directions and for a mole of the formula as it's written. A relative one has the largest as 100, and is null where symmetry forbids the line. Brackets give the direction of the field that is absorbed. Only the main shares of the kinetic energy are given.", "The remaining notes are on the crystal's structure and ground state.", "Dy is calculated as trivalent, with its 4f electrons held in the core, so their moment and levels are left out. Its PAW file is pslibrary's, regenerated with an added f projector that was set by agreement with VASP.", "The gap in r²SCAN is usually too narrow, but the 4f levels that are left out, above all Pr's and Tb's, can really lie inside a wide gap, and make the real one narrower still."], "caution": "Some of these results are doubtful; see the notes after them.", "structure": {"cell": {"a": 13.353, "b": 4.142, "c": 7.99, "beta": 107.94}, "sites": [["Dy", "8f", 0.1713, 0.0094, 0.0846], ["S", "4e", 0, 0.4449, 0.25], ["O", "8f", 0.0004, 0.2321, 0.4002], ["O", "8f", 0.0951, 0.3545, 0.7982], ["O", "8f", 0.2452, 0.481, 0.6229]], "relaxed_in": "r²SCAN", "starting_structure": "a calculated one from the Open Quantum Materials Database"}, "values": {"infrared_active_lines": 24, "strongest_line_cm-1": 1049, "its_intensity_km_per_mol": 963, "total_intensity_km_per_mol": 6529, "highest_polar_longitudinal_frequency_cm-1": 1240, "lines": [{"frequency_cm-1": 79, "symmetry": "Au (∥ b)", "relative_intensity": 3, "raman_active": false, "kinetic_energy": "Dy 77%, O 18%"}, {"frequency_cm-1": 95, "symmetry": "Bg", "relative_intensity": null, "raman_active": true, "kinetic_energy": "Dy 91%"}, {"frequency_cm-1": 103, "symmetry": "Bu (⊥ b)", "relative_intensity": 5, "raman_active": false, "kinetic_energy": "Dy 82%"}, {"frequency_cm-1": 111, "symmetry": "Ag", "relative_intensity": null, "raman_active": true, "kinetic_energy": "Dy 98%"}, {"frequency_cm-1": 127, "symmetry": "Ag", "relative_intensity": null, "raman_active": true, "kinetic_energy": "Dy 99%"}, {"frequency_cm-1": 130, "symmetry": "Au (∥ b)", "relative_intensity": 13, "raman_active": false, "kinetic_energy": "O 49%, Dy 35%, S 16%", "motion": "shifts SO₄ groups"}, {"frequency_cm-1": 131, "symmetry": "Bg", "relative_intensity": null, "raman_active": true, "kinetic_energy": "Dy 94%"}, {"frequency_cm-1": 131, "symmetry": "Bu (⊥ b)", "relative_intensity": 16, "raman_active": false, "kinetic_energy": "O 45%, Dy 37%, S 19%", "motion": "shifts SO₄ groups"}, {"frequency_cm-1": 163, "symmetry": "Bg", "relative_intensity": null, "raman_active": true, "kinetic_energy": "O 62%, S 29%", "motion": "shifts SO₄ groups"}, {"frequency_cm-1": 172, "symmetry": "Ag", "relative_intensity": null, "raman_active": true, "kinetic_energy": "Dy 58%, O 29%"}, {"frequency_cm-1": 173, "symmetry": "Bu (⊥ b)", "relative_intensity": 26, "raman_active": false, "kinetic_energy": "O 57%, Dy 23%, S 20%", "motion": "shifts SO₄ groups"}, {"frequency_cm-1": 176, "symmetry": "Bg", "relative_intensity": null, "raman_active": true, "kinetic_energy": "Dy 90%"}, {"frequency_cm-1": 178, "symmetry": "Au (∥ b)", "relative_intensity": 2, "raman_active": false, "kinetic_energy": "O 93%", "motion": "turns SO₄ groups"}, {"frequency_cm-1": 193, "symmetry": "Ag", "relative_intensity": null, "raman_active": true, "kinetic_energy": "O 97%", "motion": "turns SO₄ groups"}, {"frequency_cm-1": 194, "symmetry": "Au (∥ b)", "relative_intensity": 0, "raman_active": false, "kinetic_energy": "Dy 97%"}, {"frequency_cm-1": 196, "symmetry": "Bg", "relative_intensity": null, "raman_active": true, "kinetic_energy": "O 95%", "motion": "turns SO₄ groups"}, {"frequency_cm-1": 197, "symmetry": "Ag", "relative_intensity": null, "raman_active": true, "kinetic_energy": "O 43%, Dy 42%"}, {"frequency_cm-1": 202, "symmetry": "Bg", "relative_intensity": null, "raman_active": true, "kinetic_energy": "O 63%, S 28%", "motion": "shifts SO₄ groups"}, {"frequency_cm-1": 214, "symmetry": "Bu (⊥ b)", "relative_intensity": 5, "raman_active": false, "kinetic_energy": "O 98%", "motion": "turns SO₄ groups"}, {"frequency_cm-1": 221, "symmetry": "Bu (⊥ b)", "relative_intensity": 4, "raman_active": false, "kinetic_energy": "O 93%", "motion": "turns SO₄ groups"}, {"frequency_cm-1": 271, "symmetry": "Bg", "relative_intensity": null, "raman_active": true, "kinetic_energy": "O 98%", "motion": "turns SO₄ groups"}, {"frequency_cm-1": 324, "symmetry": "Au (∥ b)", "relative_intensity": 70, "raman_active": false, "kinetic_energy": "O 93%", "motion": "stretches Dy–O"}, {"frequency_cm-1": 357, "symmetry": "Ag", "relative_intensity": null, "raman_active": true, "kinetic_energy": "O 99%", "motion": "stretches Dy–O"}, {"frequency_cm-1": 367, "symmetry": "Bu (⊥ b)", "relative_intensity": 98, "raman_active": false, "kinetic_energy": "O 93%", "motion": "stretches Dy–O"}, {"frequency_cm-1": 384, "symmetry": "Bg", "relative_intensity": null, "raman_active": true, "kinetic_energy": "O 96%", "motion": "stretches Dy–O"}, {"frequency_cm-1": 412, "symmetry": "Bu (⊥ b)", "relative_intensity": 25, "raman_active": false, "kinetic_energy": "O 96%", "motion": "stretches Dy–O"}, {"frequency_cm-1": 419, "symmetry": "Au (∥ b)", "relative_intensity": 43, "raman_active": false, "kinetic_energy": "O 97%", "motion": "stretches Dy–O"}, {"frequency_cm-1": 452, "symmetry": "Ag", "relative_intensity": null, "raman_active": true, "kinetic_energy": "O 99%", "motion": "stretches Dy–O"}, {"frequency_cm-1": 470, "symmetry": "Au (∥ b)", "relative_intensity": 0, "raman_active": false, "kinetic_energy": "O 99%", "motion": "bends SO₄ groups"}, {"frequency_cm-1": 482, "symmetry": "Ag", "relative_intensity": null, "raman_active": true, "kinetic_energy": "O 100%", "motion": "bends SO₄ groups"}, {"frequency_cm-1": 488, "symmetry": "Au (∥ b)", "relative_intensity": 0, "raman_active": false, "kinetic_energy": "O 100%", "motion": "bends SO₄ groups"}, {"frequency_cm-1": 491, "symmetry": "Bg", "relative_intensity": null, "raman_active": true, "kinetic_energy": "O 98%", "motion": "stretches Dy–O"}, {"frequency_cm-1": 494, "symmetry": "Bu (⊥ b)", "relative_intensity": 35, "raman_active": false, "kinetic_energy": "O 94%", "motion": "stretches Dy–O"}, {"frequency_cm-1": 501, "symmetry": "Ag", "relative_intensity": null, "raman_active": true, "kinetic_energy": "O 100%", "motion": "bends SO₄ groups"}, {"frequency_cm-1": 505, "symmetry": "Ag", "relative_intensity": null, "raman_active": true, "kinetic_energy": "O 100%", "motion": "stretches Dy–O"}, {"frequency_cm-1": 531, "symmetry": "Bg", "relative_intensity": null, "raman_active": true, "kinetic_energy": "O 97%", "motion": "stretches Dy–O"}, {"frequency_cm-1": 548, "symmetry": "Au (∥ b)", "relative_intensity": 0, "raman_active": false, "kinetic_energy": "O 99%", "motion": "stretches Dy–O"}, {"frequency_cm-1": 597, "symmetry": "Au (∥ b)", "relative_intensity": 12, "raman_active": false, "kinetic_energy": "O 73%, S 27%", "motion": "bends SO₄ groups"}, {"frequency_cm-1": 600, "symmetry": "Ag", "relative_intensity": null, "raman_active": true, "kinetic_energy": "O 71%, S 29%", "motion": "bends SO₄ groups"}, {"frequency_cm-1": 610, "symmetry": "Bu (⊥ b)", "relative_intensity": 10, "raman_active": false, "kinetic_energy": "O 75%, S 24%", "motion": "bends SO₄ groups"}, {"frequency_cm-1": 642, "symmetry": "Bg", "relative_intensity": null, "raman_active": true, "kinetic_energy": "O 79%, S 21%", "motion": "bends SO₄ groups"}, {"frequency_cm-1": 646, "symmetry": "Bg", "relative_intensity": null, "raman_active": true, "kinetic_energy": "O 81%, S 18%", "motion": "bends SO₄ groups"}, {"frequency_cm-1": 649, "symmetry": "Bu (⊥ b)", "relative_intensity": 10, "raman_active": false, "kinetic_energy": "O 81%, S 19%", "motion": "bends SO₄ groups"}, {"frequency_cm-1": 994, "symmetry": "Au (∥ b)", "relative_intensity": 5, "raman_active": false, "kinetic_energy": "O 98%", "motion": "stretches S–O symmetrically"}, {"frequency_cm-1": 1005, "symmetry": "Ag", "relative_intensity": null, "raman_active": true, "kinetic_energy": "O 99%", "motion": "stretches S–O symmetrically"}, {"frequency_cm-1": 1049, "symmetry": "Bu (⊥ b)", "relative_intensity": 100, "raman_active": false, "kinetic_energy": "O 57%, S 43%", "motion": "stretches S–O antisymmetrically"}, {"frequency_cm-1": 1115, "symmetry": "Au (∥ b)", "relative_intensity": 95, "raman_active": false, "kinetic_energy": "O 59%, S 41%", "motion": "stretches S–O antisymmetrically"}, {"frequency_cm-1": 1117, "symmetry": "Ag", "relative_intensity": null, "raman_active": true, "kinetic_energy": "O 61%, S 39%", "motion": "stretches S–O antisymmetrically"}, {"frequency_cm-1": 1142, "symmetry": "Bg", "relative_intensity": null, "raman_active": true, "kinetic_energy": "O 56%, S 44%", "motion": "stretches S–O antisymmetrically"}, {"frequency_cm-1": 1176, "symmetry": "Bg", "relative_intensity": null, "raman_active": true, "kinetic_energy": "O 55%, S 45%", "motion": "stretches S–O antisymmetrically"}, {"frequency_cm-1": 1178, "symmetry": "Bu (⊥ b)", "relative_intensity": 99, "raman_active": false, "kinetic_energy": "O 55%, S 45%", "motion": "stretches S–O antisymmetrically"}]}, "ground_state": {"method": "r²SCAN", "program": "our DFT code", "energy_above_hull_meV_per_atom": 0, "magnetic_order_without_4f_moments": "none"}, "notes_on_the_results": {"notes": ["The second strongest line, at 1178 cm⁻¹, is 99% as strong as the strongest, so a small error could make them change places.", "The Born charges, as means over directions and each element's atoms, are 3.85 for Dy, 3.89 for S and −1.93 for O. A line's dipole needn't follow from the mean Born charges, since their principal values run from −2.80 to −1.02 for O."]}, "run_times": {"this_property": ["Our DFT code, r²SCAN DFPT Γ-point phonons, permittivity and Born charges with their ground state (18 atoms, 60 k-points): 71 s on one H100 GPU."]}}